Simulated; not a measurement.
{"defect": "La in place of Hf", "place": "9.5 Å from the electrode's outer plane at interface 2, in the amorphous HfO₂", "stack": "amorphous HfO₂ between TiN(001) electrodes with 5.2 more O per nm²", "series": ["La in place of the oxide's cation, in a stack of amorphous HfO₂ between TiN(001) electrodes with 5.2 more O per nm², by its depth", "Impurities in place of the oxide's cation in the middle of the oxide, in a stack of amorphous HfO₂ between TiN(001) electrodes with 5.2 more O per nm², by the element", "La in place of the oxide's cation in the middle of the oxide, for amorphous HfO₂ between electrodes, by the electrode"], "model": "The clean cell has 301 atoms and an area of 116 Å², with sides of 10.8 and 10.8 Å. It repeats the electrode and the oxide with no vacuum, so it's a shorted capacitor with two interfaces, whose outer planes of metal are 20.0 Å apart. The electrode is 5 atomic planes of rock-salt TiN(001). It has r²SCAN's lattice. The oxide has 6 O atoms beyond its formula for each interface. So thin a glass lies partly in layers along the electrodes. In r²SCAN this glass's bands lie about 0.3 eV higher in its middle than near its faces, which a charged defect feels, and which the given edges average out. The learned potential PET-MAD melted the oxide and cooled it over 19 ps to its bulk's density, with springs that kept the electrode whole and the layers from mixing. r²SCAN took the lowest of 3 such stacks, tried 14 local disturbances on it (none of the last round lowered it by over 0.06 eV), and relaxed its atoms and period. It is one model, and a real interface has many structures. A barrier comes from a straight line through the oxide's inner potentials, extended towards the metal, though in a glass they can bend. ", "method": "Plane-wave PAW DFT, with waves that fade out about a cutoff of 510 eV and end at 561, a shifted 2×2×1 k-mesh and 0.2 eV of Gaussian smearing, extrapolated to none. The meta-GGA r²SCAN and the screened hybrid HSE06 each relaxed all the atoms, and the meta-GGA LAK is a single point on r²SCAN's structures. Each functional's last run had a search for lower electronic states, and a free spin unless a note says otherwise. A hybrid gives the oxide the widest gap of these, and is the least suited to the metal. The learned potential PET-MAD relaxed 13 starts at this site. r²SCAN relaxed 3 of the resulting forms, and then the lowest with its ions moved as for a higher and a lower charge. HSE06 began from r²SCAN's lowest, from any near rival of another charge, and with those moves if a level lay near the Fermi level. Before r²SCAN's lowest form was chosen, another learned potential relaxed 64 distortions of the best so far, which gave no new form to try. The lattice is the clean stack's. Every formation energy includes r²SCAN's step to a 4×4×1 mesh, which is −0.06 eV. The oxide's band edges are its bulk's in the same functional, lined up by the potential at its inner atoms. A glass's lie in the tails of its bands. The cell is neutral, so any charge on the defect comes from the electrodes, whose Fermi level sets it. Every value is for this cell's 8.6 × 10¹³ defects per cm², with no correction to a lone defect. Inside the oxide that density favours smaller charges, lowers a positive defect's levels and raises a negative one's. No value has vibrations or temperature.", "known_errors": "Against 10 measured barriers for electrons, in stacks with stoichiometric interfaces, HSE06 was 1.34 eV off on average (42% of their size), mostly too low. That failed our check, as it did no better between like cases than predicting no change. Against 8 measured barriers for electrons, in stacks with oxidised interfaces, HSE06 was 0.80 eV off on average (25% of their size), mostly too low. That failed our check, as it did no better between like cases than predicting no change. A defect's shift of the barrier had the measured sign in 9 of 9 cases in HSE06, as a median over sites, though 7 of those medians were under 0.1 eV. No formation energy or size of a shift was checked. Where this model's barriers differ from a real gate's, a defect inside the oxide can take another charge there, and its energy differs by about its charge times that. In r²SCAN, doubling the cell's area (at one k-point) lowered the formation energies of charged defects inside the oxide by 0.07 to 0.21 eV in HfO₂ (four cases, averaging 3.5% of their mean size) and by 0.4 to 0.5 eV in SiO₂ (three, 23%). It moved two in amorphous Al₂O₃ by −0.1 and +0.7 eV, the second of which had rebuilt the small cell's glass, and two at an interface by up to 0.06 eV. A harder search, from other random starts, agreed within 0.02 eV in 22 of 23 sampled cases, and lowered one O vacancy in a glass by 1.4 eV (23%). Both used only PET-MAD. Further starts from another learned potential lowered 5 of 50 cases by over 0.1 eV, by a median of 0.4 eV (19%) and up to 4.8, and the method says whether this case had those. No search annealed, so a lower form can still be missed, above all in a glass.", "notes": ["In HSE06 and r²SCAN the bonding also changed over 5 Å from the defect (O152–Hf256 and Hf159–O175), which is particular to this model, and the bands' shifts include that dipole."], "conventions": "A formation energy exchanges atoms with double hcp La and hcp Hf. A solid element has its r²SCAN structure and no spin, and a hybrid's energy for a metal is a doubtful zero. Edges and peaks count from the Fermi level, and the near atoms' places from the defect, with z rising through the oxide from interface 1 to 2. The barrier runs from the Fermi level to the oxide's conduction edge, and HSE06's is for its own relaxed stack. The bands' shift fades towards a far electrode because the two are shorted. A peak is one in the density of Kohn–Sham states on the oxide's atoms near the defect, between −5 and +2.8 eV, and isn't a charge transition level. An orbital of both spins that lay wholly on those atoms would count as two states. The defect's charge state counts from the clean site, and is inferred from the count of electrons, the spin and the electrode's gain of Bader electrons, where those agree. Other charge states are given if they were found within 0.7 eV in r²SCAN, or 0.35 in HSE06. The electrode's gain is a tenth to four fifths of the charge, since the oxide's polarisation offsets part of it, and its outer layer can take part.", "the_site_in_the_clean_stack_in_r²SCAN": [{"atom": "Hf195", "bonds_angstrom": ["O 2.03", "O 2.07", "O 2.10", "O 2.11", "O 2.16", "O 2.33", "O 2.63"], "bader_charge": 2.71}], "formation_energy_eV": {"HSE06": 0.74, "LAK": 0.87, "r²SCAN": 0.73}, "inferred_charge_state": {"HSE06": "−1", "LAK": "−1", "r²SCAN": "−1"}, "electron_barrier_of_the_clean_interface_eV": {"HSE06": 2.9, "LAK": 2.66, "r²SCAN": 2.6}, "agreement_of_the_functionals": {"formation_energy": "the same sign in all, with a spread of 0.14 eV, or 18% of its mean size"}, "relaxed_structure": {"HSE06": {"bonds_angstrom": {"La302": {"O229": 2.28, "O190": 2.37, "O148": 2.39, "O231": 2.45, "O155": 2.49, "O243": 2.51, "O242": 2.69, "O249": 2.76, "O186": 3.03}}, "new_bonds_between_host_atoms_angstrom": {"O152–Hf256": 2.46}, "broken_bonds_angstrom": {"O152–Hf218": 3.26}, "largest_move_of_a_host_atom_angstrom": {"within 5 Å": 0.38, "beyond": 0.59}, "near_atoms_angstrom": {"La302": [0.0, 0.0, 0.0], "O229": [1.95, 0.52, 1.06], "O190": [0.43, -0.63, -2.25], "O148": [-2.12, 0.45, -1.02], "O231": [0.65, -2.36, 0.2], "O155": [-1.47, -1.27, 1.56], "O243": [-0.32, 2.37, 0.74], "O242": [-1.7, -1.92, -0.81], "O249": [1.35, 1.82, -1.59], "O186": [-0.14, 0.92, 2.89], "Hf240": [-3.14, -0.74, 0.41], "O250": [-2.77, 1.1, 1.43], "Hf150": [2.15, 0.29, -2.63], "Hf267": [-1.34, -1.61, -2.75], "Hf137": [1.67, 2.26, 2.03], "Hf144": [-1.16, -3.31, 0.75], "O138": [3.48, -0.35, -1.2]}}, "r²SCAN": {"bonds_angstrom": {"La302": {"O229": 2.27, "O190": 2.38, "O148": 2.41, "O155": 2.48, "O243": 2.49, "O231": 2.52, "O242": 2.69, "O249": 2.79, "O186": 3.0}}, "new_bonds_between_host_atoms_angstrom": {"O152–Hf256": 2.42, "Hf159–O175": 2.72, "Hf208–O231": 2.6}, "broken_bonds_angstrom": {"O152–Hf218": 3.3}, "largest_move_of_a_host_atom_angstrom": {"within 5 Å": 0.41, "beyond": 0.57}}}, "electrons": {"HSE06": {"oxide_edges_nearest_the_defect_in_the_clean_stack_eV": {"valence": -2.75, "conduction": 2.8}, "those_edges_as_the_layer_of_defects_shifts_them_eV": {"valence": -2.44, "conduction": 3.11}, "peaks_that_it_adds_in_that_gap": "none found", "bader_electrons_gained_by_the_electrode": -0.32, "bader_charges": {"La302": 2.21, "O229": -1.34, "O190": -1.36, "O148": -1.35, "O231": -1.36, "O155": -1.38, "O243": -1.35}, "their_changes_from_the_clean_stack": {"O229": 0.03, "O190": 0.01, "O148": 0.01, "O231": 0.0, "O155": 0.01, "O243": 0.0}, "spin_on_the_near_atoms_muB": 0.0, "shift_of_the_oxide's_bands_eV_by_distance_from_that_interface": {"4 Å": 0.16, "7 Å": 0.27, "10 Å": 0.29, "13 Å": 0.22, "16 Å": 0.13}}, "LAK": {"oxide_edges_nearest_the_defect_in_the_clean_stack_eV": {"valence": -2.03, "conduction": 2.56}, "those_edges_as_the_layer_of_defects_shifts_them_eV": {"valence": -1.75, "conduction": 2.84}, "peaks_that_it_adds_in_that_gap": "none found", "bader_electrons_gained_by_the_electrode": -0.33, "bader_charges": {"La302": 2.19, "O229": -1.34, "O190": -1.36, "O148": -1.35, "O155": -1.38, "O243": -1.34, "O231": -1.37}, "their_changes_from_the_clean_stack": {"O229": 0.03, "O190": 0.01, "O148": 0.0, "O155": 0.01, "O243": 0.0, "O231": 0.0}, "spin_on_the_near_atoms_muB": 0.0, "shift_of_the_oxide's_bands_eV_by_distance_from_that_interface": {"4 Å": 0.14, "7 Å": 0.26, "10 Å": 0.28, "13 Å": 0.22, "16 Å": 0.14}}, "r²SCAN": {"oxide_edges_nearest_the_defect_in_the_clean_stack_eV": {"valence": -1.95, "conduction": 2.5}, "those_edges_as_the_layer_of_defects_shifts_them_eV": {"valence": -1.67, "conduction": 2.77}, "peaks_that_it_adds_in_that_gap": "none found", "bader_electrons_gained_by_the_electrode": -0.31, "bader_charges": {"La302": 2.16, "O229": -1.32, "O190": -1.33, "O148": -1.33, "O155": -1.35, "O243": -1.32, "O231": -1.35}, "their_changes_from_the_clean_stack": {"O229": 0.03, "O190": 0.01, "O148": 0.0, "O155": 0.01, "O243": 0.0, "O231": -0.01}, "spin_on_the_near_atoms_muB": 0.0, "shift_of_the_oxide's_bands_eV_by_distance_from_that_interface": {"4 Å": 0.14, "7 Å": 0.25, "10 Å": 0.27, "13 Å": 0.21, "16 Å": 0.13}}}, "run_times": ["search of the defect's forms with the learned potential PET-MAD (301 atoms): 178 s on 16 vCPUs (Intel Xeon).", "relaxation with r²SCAN, 2 runs (301 atoms): 154 to 536 s each on 16 vCPUs (AMD EPYC, Intel Xeon).", "single point with r²SCAN, 4 runs (301 atoms): 286 to 1,148 s each on 32 vCPUs (AMD EPYC, Intel Xeon).", "relaxation with r²SCAN, 5 runs (301 atoms): 627 to 2,074 s each on 32 vCPUs (Intel Xeon).", "relaxations with a learned potential, and not DFT (301 atoms): 16 s on one shared H100.", "single point with HSE06, 3 runs (301 atoms): 246 to 254 s each on one H200.", "relaxation with HSE06, 3 runs (301 atoms): 49 to 68 s each on one H200.", "single point with LAK, 2 runs (301 atoms): 704 to 1,873 s each on 32 vCPUs (AMD EPYC, Intel Xeon)."]}